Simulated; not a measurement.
{"formula": "Ba6Ge2O", "space_group": "P2_1/c", "property": "Bader charges", "method": {"name": "r²SCAN, with Bader's analysis of the density", "program": "our DFT code", "known_error": "In our tests on over 100 crystals, our DFT code's and VASP's mean charges of an element differed by 0.01 e in the median, and by about 0.3 e at most, in perchlorates, where our DFT code's match a calculation with all the electrons."}, "notes": ["Sites are numbered by element in the order of the structure's list, and are given only where an element's atoms differ by 0.05 e or more.", "A Bader charge is not an oxidation state: in a salt it's usually smaller, and in an alloy it also counts how the atoms share the space.", "Our own script averages the atoms' charges, and gives any maximum of the density on a bond between two like atoms of a non-metal or metalloid to those atoms."], "caution": "The crystal's structure or ground state is in some doubt; see the notes after the results.", "structure": {"cell": {"a": 7.612, "b": 8.134, "c": 13.375, "beta": 124.53}, "sites": [["Ba", "4e", 0.1277, 0.2018, 0.4436], ["Ba", "4e", 0.2391, 0.6804, 0.4469], ["Ba", "4e", 0.3415, 0.0317, 0.2383], ["Ge", "4e", 0.2251, 0.0712, 0.7495], ["O", "2a", 0, 0, 0]], "relaxed_in": "r²SCAN", "starting_structure": "a calculated one from the Alexandria database"}, "values": {"mean_charges_e": {"Ba": 1.06, "Ge": -2.18, "O": -1.49}, "charges_of_unlike_sites_e": {"Ba1": 1.04, "Ba2": 1.1, "Ba3": 1.06}, "mean_basin_volumes_Å3": {"Ba": 34.4, "Ge": 53.4, "O": 17.5}, "electrons_outside_the_atoms_per_formula_unit": 0.54}, "ground_state": {"method": "r²SCAN", "program": "our DFT code", "energy_above_hull_meV_per_atom": null, "magnetic_order": "none"}, "notes_on_the_results": {"notes": ["The density has maxima away from the nuclei, whose 0.54 electrons per formula unit belong to no atom.", "The basins leave out 3% of the cell, where the density is under 0.001 electrons per bohr³ or belongs to no atom.", "The remaining notes are on the crystal's structure and ground state.", "In r²SCAN, a gap as narrow as this crystal's is often half the real one, or less."]}, "run_times": {"this_property": ["Our DFT code, r²SCAN single point with Bader charges (18 atoms, 60 k-points): 19 s on 16 vCPUs (AMD EPYC)."]}}